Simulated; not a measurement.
{"formula": "Sr3GaTi2O9", "space_group": "P-3m1", "property": "Bader charges", "method": {"name": "r²SCAN, with Bader's analysis of the density", "program": "our DFT code", "known_error": "In our tests on over 100 crystals, our DFT code's and VASP's mean charges of an element differed by 0.01 e in the median, and by about 0.3 e at most, in perchlorates, where our DFT code's match a calculation with all the electrons."}, "notes": ["A Bader charge is not an oxidation state: in a salt it's usually smaller, and in an alloy it also counts how the atoms share the space.", "Our own script averages the atoms' charges, and gives any maximum of the density on a bond between two like atoms of a non-metal or metalloid to those atoms.", "Electrons between the atoms, as in an electride, count as an atom's unless the density has a maximum there.", "The remaining notes are on the crystal's structure and ground state.", "r²SCAN can give a metal moments that are too large, or that the real one lacks, and can choose the wrong order."], "caution": "The crystal's structure or ground state is in some doubt; see the notes after the results.", "structure": {"cell": {"a": 5.524, "c": 6.767}, "sites": [["Sr", "1a", 0, 0, 0], ["Sr", "2d", "1/3", "2/3", 0.333], ["Ga", "1b", 0, 0, 0.5], ["Ti", "2d", "1/3", "2/3", 0.8265], ["O", "3e", 0.5, 0, 0], ["O", "6i", 0.1673, 0.8327, 0.6681]], "relaxed_in": "r²SCAN", "starting_structure": "a calculated one from the Alexandria database"}, "values": {"mean_charges_e": {"Sr": 1.63, "Ga": 2.03, "Ti": 2.33, "O": -1.29}, "mean_basin_volumes_Å3": {"Sr": 15.5, "Ga": 6.6, "Ti": 6.6, "O": 12.5}}, "ground_state": {"method": "r²SCAN", "program": "our DFT code", "energy_above_hull_meV_per_atom": 42, "magnetic_order": "ferromagnetic", "kind_of_order_is_decided_in_this_method": false}, "notes_on_the_results": {"notes": ["The remaining notes are on the crystal's structure and ground state.", "The magnetic order is undecided, since the lowest states are too close to rank with confidence.", "The ground state's Fermi level lies about 0.3 eV below a gap of about 2.9 eV, with 1 hole between them for every 15 atoms. The crystal's carriers and moments are those of holes in its anions' p bands. A functional without exact exchange spreads such holes too far, and so can a hybrid on the same symmetric structure. A real crystal would probably trap them, on single anions or in bonds between two, and not be a magnetic metal."]}, "run_times": {"this_property": ["Our DFT code, r²SCAN single point with Bader charges (15 atoms, 486 k-points, spin-polarised): 22 s on 16 vCPUs (AMD EPYC)."]}}